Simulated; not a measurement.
{"series": "Core levels after adsorption of MoO2Cl2 on the bare (110) faces of zinc-blende semiconductors", "what_changes": "the compound", "about": "These values are gathered from the members' own records, and the series may have further members that aren't given here. A pair of members is compared in the methods that have both. The methods disagree on it if two put it in opposite orders, each by more than any stated margin, and it's otherwise too close to tell if one is within that margin. Signs are counted likewise. A percentage is null where the mean size is within the margin. Agreement between methods doesn't show that they're right.", "quantities": [{"quantity": "Mo 3d5/2 binding energy from the clean face's vacuum level, in eV", "methods_and_checks": ["Plane-wave PAW DFT in VASP 6.6.1, as the difference of total energies with and without a core hole, corrected on a surface for the hole's periodic images. Each functional takes the same structure, which r²SCAN+rVV10 in our DFT code relaxed, mostly from a learned potential's proposal. Each element's binding energies are tied to one measured line, so the functionals' agreement on their size shows little, and it's their changes between members that test them. The runs have a frozen core, and on our test molecules r²SCAN's 2p shifts of Al, Si, P and S were on average 6 to 7% larger than all-electron PySCF's, by up to 0.6 eV, and some metals' were off by as large a share or more. A small shift whose initial- and final-state parts nearly cancel can be off by a larger one. A member with unlike atoms of an element gives the sort that its note names. Unless the quantity names an element, that atom can be of another element from one member to the next, as the one that binds comes first. Outside metals each face has its own zero, its vacuum level, so a change of binding energy between faces includes that of their potentials, and spectra wouldn't show it as it stands. Members can differ in their site and coverage, and their own records have the known errors."], "members": [{"member": "bare GaAs(110)", "note": "3d5/2 of Mo in MoO2Cl2, bonded to 2 O and 2 Cl, and to As of the surface; its own record has a doubt; its sort is unchecked against measurements. Its energy was slow to settle, probably as electrons drifted into a level that the hole pulls down, so every functional's value may include some or all of that transfer.", "r²SCAN": 236.14, "HSE06": 236.83, "PBEsol": 235.67}, {"member": "bare InP(110)", "note": "3d5/2 of Mo in MoO2Cl2, bonded to 2 O and 2 Cl, and to P of the surface; its own record has a doubt; its sort is unchecked against measurements. Its energy was slow to settle, probably as electrons drifted into a level that the hole pulls down, so every functional's value may include some or all of that transfer.", "r²SCAN": 236.31, "HSE06": 237.03, "PBEsol": 235.87}, {"member": "bare In₀.₅Ga₀.₅As(110)", "note": "3d5/2 of Mo in MoO2Cl2, bonded to 2 O and 2 Cl, and to As of the surface; its own record has a doubt; its sort is unchecked against measurements. Its energy was slow to settle, probably as electrons drifted into a level that the hole pulls down, so every functional's value may include some or all of that transfer.", "r²SCAN": 235.98, "HSE06": 236.62, "PBEsol": 235.53}, {"member": "bare zinc-blende ZnS(110)", "note": "3d5/2 of Mo in MoO2Cl2, bonded to 2 O and 2 Cl, and to S of the surface; its own record has a doubt; its sort is unchecked against measurements. Its energy was slow to settle, probably as electrons drifted into a level that the hole pulls down, so every functional's value may include some or all of that transfer.", "r²SCAN": 237.39, "HSE06": 238.3, "PBEsol": 236.83}], "agreement": {"margin": 0.1, "all methods": {"on_each_member's_sign": {"agree": 4, "disagree": 0}, "on_each_pair's_order": {"agree": 6, "disagree": 0}}, "HSE06 against r²SCAN": {"on_each_member's_sign": {"agree": 4, "disagree": 0}, "on_each_pair's_order": {"agree": 6, "disagree": 0}, "mean_difference": 0.74, "mean_absolute_difference_as_percent_of_the_mean_size": 0.3, "mean_absolute_difference_in_changes_between_members_as_percent_of_their_mean_size": 19.1}, "PBEsol against r²SCAN": {"on_each_member's_sign": {"agree": 4, "disagree": 0}, "on_each_pair's_order": {"agree": 6, "disagree": 0}, "mean_difference": -0.48, "mean_absolute_difference_as_percent_of_the_mean_size": 0.2, "mean_absolute_difference_in_changes_between_members_as_percent_of_their_mean_size": 8.6}}}, {"quantity": "shift from free MoO2Cl2's Mo bonded to 2 O and 2 Cl, in eV", "methods_and_checks": ["Plane-wave PAW DFT in VASP 6.6.1, as the difference of total energies with and without a core hole, corrected on a surface for the hole's periodic images. Each functional takes the same structure, which r²SCAN+rVV10 in our DFT code relaxed, mostly from a learned potential's proposal. Each element's binding energies are tied to one measured line, so the functionals' agreement on their size shows little, and it's their changes between members that test them. The runs have a frozen core, and on our test molecules r²SCAN's 2p shifts of Al, Si, P and S were on average 6 to 7% larger than all-electron PySCF's, by up to 0.6 eV, and some metals' were off by as large a share or more. A small shift whose initial- and final-state parts nearly cancel can be off by a larger one. A member with unlike atoms of an element gives the sort that its note names. Unless the quantity names an element, that atom can be of another element from one member to the next, as the one that binds comes first. Outside metals each face has its own zero, its vacuum level, so a change of binding energy between faces includes that of their potentials, and spectra wouldn't show it as it stands. Members can differ in their site and coverage, and their own records have the known errors."], "members": [{"member": "bare GaAs(110)", "note": "3d5/2 of Mo in MoO2Cl2, bonded to 2 O and 2 Cl, and to As of the surface; counted from free MoO2Cl2's Mo bonded to 2 O and 2 Cl; its own record has a doubt; its sort is unchecked against measurements. Its energy was slow to settle, probably as electrons drifted into a level that the hole pulls down, so every functional's value may include some or all of that transfer.", "r²SCAN": -3.47, "HSE06": -3.45, "PBEsol": -3.47}, {"member": "bare InP(110)", "note": "3d5/2 of Mo in MoO2Cl2, bonded to 2 O and 2 Cl, and to P of the surface; counted from free MoO2Cl2's Mo bonded to 2 O and 2 Cl; its own record has a doubt; its sort is unchecked against measurements. Its energy was slow to settle, probably as electrons drifted into a level that the hole pulls down, so every functional's value may include some or all of that transfer.", "r²SCAN": -3.3, "HSE06": -3.24, "PBEsol": -3.27}, {"member": "bare In₀.₅Ga₀.₅As(110)", "note": "3d5/2 of Mo in MoO2Cl2, bonded to 2 O and 2 Cl, and to As of the surface; counted from free MoO2Cl2's Mo bonded to 2 O and 2 Cl; its own record has a doubt; its sort is unchecked against measurements. Its energy was slow to settle, probably as electrons drifted into a level that the hole pulls down, so every functional's value may include some or all of that transfer.", "r²SCAN": -3.64, "HSE06": -3.65, "PBEsol": -3.62}, {"member": "bare zinc-blende ZnS(110)", "note": "3d5/2 of Mo in MoO2Cl2, bonded to 2 O and 2 Cl, and to S of the surface; counted from free MoO2Cl2's Mo bonded to 2 O and 2 Cl; its own record has a doubt; its sort is unchecked against measurements. Its energy was slow to settle, probably as electrons drifted into a level that the hole pulls down, so every functional's value may include some or all of that transfer.", "r²SCAN": -2.22, "HSE06": -1.98, "PBEsol": -2.31}], "agreement": {"margin": 0.1, "all methods": {"on_each_member's_sign": {"agree": 4, "disagree": 0}, "on_each_pair's_order": {"agree": 6, "disagree": 0}}, "HSE06 against r²SCAN": {"on_each_member's_sign": {"agree": 4, "disagree": 0}, "on_each_pair's_order": {"agree": 6, "disagree": 0}, "mean_difference": 0.0775, "mean_absolute_difference_as_percent_of_the_mean_size": 2.6, "mean_absolute_difference_in_changes_between_members_as_percent_of_their_mean_size": 17.8}, "PBEsol against r²SCAN": {"on_each_member's_sign": {"agree": 4, "disagree": 0}, "on_each_pair's_order": {"agree": 6, "disagree": 0}, "mean_difference": -0.01, "mean_absolute_difference_as_percent_of_the_mean_size": 1.1, "mean_absolute_difference_in_changes_between_members_as_percent_of_their_mean_size": 8.6}}}, {"quantity": "O 1s binding energy from the clean face's vacuum level, in eV", "methods_and_checks": ["Plane-wave PAW DFT in VASP 6.6.1, as the difference of total energies with and without a core hole, corrected on a surface for the hole's periodic images. Each functional takes the same structure, which r²SCAN+rVV10 in our DFT code relaxed, mostly from a learned potential's proposal. Each element's binding energies are tied to one measured line, so the functionals' agreement on their size shows little, and it's their changes between members that test them. The runs have a frozen core, and on our test molecules r²SCAN's 2p shifts of Al, Si, P and S were on average 6 to 7% larger than all-electron PySCF's, by up to 0.6 eV, and some metals' were off by as large a share or more. A small shift whose initial- and final-state parts nearly cancel can be off by a larger one. A member with unlike atoms of an element gives the sort that its note names. Unless the quantity names an element, that atom can be of another element from one member to the next, as the one that binds comes first. Outside metals each face has its own zero, its vacuum level, so a change of binding energy between faces includes that of their potentials, and spectra wouldn't show it as it stands. Members can differ in their site and coverage, and their own records have the known errors."], "members": [{"member": "bare GaAs(110)", "note": "1s of O in MoO2Cl2, bonded to Mo, and to Ga of the surface; its own record has a doubt; its sort is unchecked against measurements. Its energy was slow to settle, probably as electrons drifted into a level that the hole pulls down, so every functional's value may include some or all of that transfer.", "r²SCAN": 536.03, "HSE06": 536.12, "PBEsol": 536.07}, {"member": "bare InP(110)", "note": "1s of O in MoO2Cl2, bonded to Mo, and to In of the surface; its own record has a doubt; its sort is unchecked against measurements. Its energy was slow to settle, probably as electrons drifted into a level that the hole pulls down, so every functional's value may include some or all of that transfer. Its values, but for PBEsol's, are from a second start, which stops sooner, with less transfer of electrons, and where a transfer is real the first may be the better.", "r²SCAN": 535.79, "HSE06": 535.8, "PBEsol": 535.81}, {"member": "bare In₀.₅Ga₀.₅As(110)", "note": "1s of O in MoO2Cl2, bonded to Mo, and to Ga of the surface; its own record has a doubt; its sort is unchecked against measurements. Its energy was slow to settle, probably as electrons drifted into a level that the hole pulls down, so every functional's value may include some or all of that transfer.", "r²SCAN": 535.89, "HSE06": 535.95, "PBEsol": 535.93}, {"member": "bare zinc-blende ZnS(110)", "note": "1s of O in MoO2Cl2, bonded to Mo, and to Zn of the surface; its own record has a doubt; its sort is unchecked against measurements. Its energy was slow to settle, probably as electrons drifted into a level that the hole pulls down, so every functional's value may include some or all of that transfer.", "r²SCAN": 536.72, "HSE06": 536.87, "PBEsol": 536.78}], "agreement": {"margin": 0.1, "all methods": {"on_each_member's_sign": {"agree": 4, "disagree": 0}, "on_each_pair's_order": {"agree": 5, "disagree": 0, "too_close_to_tell": 1}}, "HSE06 against r²SCAN": {"on_each_member's_sign": {"agree": 4, "disagree": 0}, "on_each_pair's_order": {"agree": 5, "disagree": 0, "too_close_to_tell": 1}, "mean_difference": 0.0775, "mean_absolute_difference_as_percent_of_the_mean_size": 0.0, "mean_absolute_difference_in_changes_between_members_as_percent_of_their_mean_size": 15.4}, "PBEsol against r²SCAN": {"on_each_member's_sign": {"agree": 4, "disagree": 0}, "on_each_pair's_order": {"agree": 5, "disagree": 0, "too_close_to_tell": 1}, "mean_difference": 0.04, "mean_absolute_difference_as_percent_of_the_mean_size": 0.0, "mean_absolute_difference_in_changes_between_members_as_percent_of_their_mean_size": 4.1}}}, {"quantity": "shift from free MoO2Cl2's O bonded to Mo, in eV", "methods_and_checks": ["Plane-wave PAW DFT in VASP 6.6.1, as the difference of total energies with and without a core hole, corrected on a surface for the hole's periodic images. Each functional takes the same structure, which r²SCAN+rVV10 in our DFT code relaxed, mostly from a learned potential's proposal. Each element's binding energies are tied to one measured line, so the functionals' agreement on their size shows little, and it's their changes between members that test them. The runs have a frozen core, and on our test molecules r²SCAN's 2p shifts of Al, Si, P and S were on average 6 to 7% larger than all-electron PySCF's, by up to 0.6 eV, and some metals' were off by as large a share or more. A small shift whose initial- and final-state parts nearly cancel can be off by a larger one. A member with unlike atoms of an element gives the sort that its note names. Unless the quantity names an element, that atom can be of another element from one member to the next, as the one that binds comes first. Outside metals each face has its own zero, its vacuum level, so a change of binding energy between faces includes that of their potentials, and spectra wouldn't show it as it stands. Members can differ in their site and coverage, and their own records have the known errors."], "members": [{"member": "bare GaAs(110)", "note": "1s of O in MoO2Cl2, bonded to Mo, and to Ga of the surface; counted from free MoO2Cl2's O bonded to Mo; its own record has a doubt; its sort is unchecked against measurements. Its energy was slow to settle, probably as electrons drifted into a level that the hole pulls down, so every functional's value may include some or all of that transfer.", "r²SCAN": -2.36, "HSE06": -2.32, "PBEsol": -2.39}, {"member": "bare InP(110)", "note": "1s of O in MoO2Cl2, bonded to Mo, and to In of the surface; counted from free MoO2Cl2's O bonded to Mo; its own record has a doubt; its sort is unchecked against measurements. Its energy was slow to settle, probably as electrons drifted into a level that the hole pulls down, so every functional's value may include some or all of that transfer. Its values, but for PBEsol's, are from a second start, which stops sooner, with less transfer of electrons, and where a transfer is real the first may be the better.", "r²SCAN": -2.61, "HSE06": -2.64, "PBEsol": -2.66}, {"member": "bare In₀.₅Ga₀.₅As(110)", "note": "1s of O in MoO2Cl2, bonded to Mo, and to Ga of the surface; counted from free MoO2Cl2's O bonded to Mo; its own record has a doubt; its sort is unchecked against measurements. Its energy was slow to settle, probably as electrons drifted into a level that the hole pulls down, so every functional's value may include some or all of that transfer.", "r²SCAN": -2.51, "HSE06": -2.5, "PBEsol": -2.53}, {"member": "bare zinc-blende ZnS(110)", "note": "1s of O in MoO2Cl2, bonded to Mo, and to Zn of the surface; counted from free MoO2Cl2's O bonded to Mo; its own record has a doubt; its sort is unchecked against measurements. Its energy was slow to settle, probably as electrons drifted into a level that the hole pulls down, so every functional's value may include some or all of that transfer.", "r²SCAN": -1.67, "HSE06": -1.57, "PBEsol": -1.69}], "agreement": {"margin": 0.1, "all methods": {"on_each_member's_sign": {"agree": 4, "disagree": 0}, "on_each_pair's_order": {"agree": 5, "disagree": 0, "too_close_to_tell": 1}}, "HSE06 against r²SCAN": {"on_each_member's_sign": {"agree": 4, "disagree": 0}, "on_each_pair's_order": {"agree": 5, "disagree": 0, "too_close_to_tell": 1}, "mean_difference": 0.03, "mean_absolute_difference_as_percent_of_the_mean_size": 2.0, "mean_absolute_difference_in_changes_between_members_as_percent_of_their_mean_size": 14.1}, "PBEsol against r²SCAN": {"on_each_member's_sign": {"agree": 4, "disagree": 0}, "on_each_pair's_order": {"agree": 5, "disagree": 0, "too_close_to_tell": 1}, "mean_difference": -0.03, "mean_absolute_difference_as_percent_of_the_mean_size": 1.3, "mean_absolute_difference_in_changes_between_members_as_percent_of_their_mean_size": 3.4}}}, {"quantity": "Cl 2p3/2 binding energy from the clean face's vacuum level, in eV", "methods_and_checks": ["Plane-wave PAW DFT in VASP 6.6.1, as the difference of total energies with and without a core hole, corrected on a surface for the hole's periodic images. Each functional takes the same structure, which r²SCAN+rVV10 in our DFT code relaxed, mostly from a learned potential's proposal. Each element's binding energies are tied to one measured line, so the functionals' agreement on their size shows little, and it's their changes between members that test them. The runs have a frozen core, and on our test molecules r²SCAN's 2p shifts of Al, Si, P and S were on average 6 to 7% larger than all-electron PySCF's, by up to 0.6 eV, and some metals' were off by as large a share or more. A small shift whose initial- and final-state parts nearly cancel can be off by a larger one. A member with unlike atoms of an element gives the sort that its note names. Unless the quantity names an element, that atom can be of another element from one member to the next, as the one that binds comes first. Outside metals each face has its own zero, its vacuum level, so a change of binding energy between faces includes that of their potentials, and spectra wouldn't show it as it stands. Members can differ in their site and coverage, and their own records have the known errors."], "members": [{"member": "bare GaAs(110)", "note": "2p3/2 of Cl in MoO2Cl2, bonded to Mo; its own record has a doubt; its sort is unchecked against measurements. Its energy was slow to settle, probably as electrons drifted into a level that the hole pulls down, so every functional's value may include some or all of that transfer.", "r²SCAN": 203.3, "HSE06": 203.38, "PBEsol": 203.27}, {"member": "bare InP(110)", "note": "2p3/2 of Cl in MoO2Cl2, bonded to Mo; the mean of 1 at 203.09 and 1 at 203.60 in r²SCAN; its own record has a doubt; its sort is unchecked against measurements. At least one line's energy was slow to settle, probably as electrons drifted into a level that the hole pulls down, so every functional's value may include some or all of that transfer.", "r²SCAN": 203.34, "HSE06": 203.39, "PBEsol": 203.35}, {"member": "bare In₀.₅Ga₀.₅As(110)", "note": "2p3/2 of Cl in MoO2Cl2, bonded to Mo, and to In of the surface; its sort is unchecked against measurements", "r²SCAN": 203.67, "HSE06": 203.7, "PBEsol": 203.63}, {"member": "bare zinc-blende ZnS(110)", "note": "2p3/2 of Cl in MoO2Cl2, bonded to Mo; its own record has a doubt; its sort is unchecked against measurements. Its energy was slow to settle, probably as electrons drifted into a level that the hole pulls down, so every functional's value may include some or all of that transfer.", "r²SCAN": 204.31, "HSE06": 204.44, "PBEsol": 204.27}], "agreement": {"margin": 0.1, "all methods": {"on_each_member's_sign": {"agree": 4, "disagree": 0}, "on_each_pair's_order": {"agree": 5, "disagree": 0, "too_close_to_tell": 1}}, "HSE06 against r²SCAN": {"on_each_member's_sign": {"agree": 4, "disagree": 0}, "on_each_pair's_order": {"agree": 5, "disagree": 0, "too_close_to_tell": 1}, "mean_difference": 0.0725, "mean_absolute_difference_as_percent_of_the_mean_size": 0.0, "mean_absolute_difference_in_changes_between_members_as_percent_of_their_mean_size": 9.8}, "PBEsol against r²SCAN": {"on_each_member's_sign": {"agree": 4, "disagree": 0}, "on_each_pair's_order": {"agree": 5, "disagree": 0, "too_close_to_tell": 1}, "mean_difference": -0.025, "mean_absolute_difference_as_percent_of_the_mean_size": 0.0, "mean_absolute_difference_in_changes_between_members_as_percent_of_their_mean_size": 4.8}}}, {"quantity": "shift from free MoO2Cl2's Cl bonded to Mo, in eV", "methods_and_checks": ["Plane-wave PAW DFT in VASP 6.6.1, as the difference of total energies with and without a core hole, corrected on a surface for the hole's periodic images. Each functional takes the same structure, which r²SCAN+rVV10 in our DFT code relaxed, mostly from a learned potential's proposal. Each element's binding energies are tied to one measured line, so the functionals' agreement on their size shows little, and it's their changes between members that test them. The runs have a frozen core, and on our test molecules r²SCAN's 2p shifts of Al, Si, P and S were on average 6 to 7% larger than all-electron PySCF's, by up to 0.6 eV, and some metals' were off by as large a share or more. A small shift whose initial- and final-state parts nearly cancel can be off by a larger one. A member with unlike atoms of an element gives the sort that its note names. Unless the quantity names an element, that atom can be of another element from one member to the next, as the one that binds comes first. Outside metals each face has its own zero, its vacuum level, so a change of binding energy between faces includes that of their potentials, and spectra wouldn't show it as it stands. Members can differ in their site and coverage, and their own records have the known errors."], "members": [{"member": "bare GaAs(110)", "note": "2p3/2 of Cl in MoO2Cl2, bonded to Mo; counted from free MoO2Cl2's Cl bonded to Mo; its own record has a doubt; its sort is unchecked against measurements. Its energy was slow to settle, probably as electrons drifted into a level that the hole pulls down, so every functional's value may include some or all of that transfer.", "r²SCAN": -3.25, "HSE06": -3.21, "PBEsol": -3.29}, {"member": "bare InP(110)", "note": "2p3/2 of Cl in MoO2Cl2, bonded to Mo; the mean of 1 at -3.46 and 1 at -2.94 in r²SCAN; counted from free MoO2Cl2's Cl bonded to Mo; its own record has a doubt; its sort is unchecked against measurements. At least one line's energy was slow to settle, probably as electrons drifted into a level that the hole pulls down, so every functional's value may include some or all of that transfer.", "r²SCAN": -3.2, "HSE06": -3.2, "PBEsol": -3.22}, {"member": "bare In₀.₅Ga₀.₅As(110)", "note": "2p3/2 of Cl in MoO2Cl2, bonded to Mo, and to In of the surface; counted from free MoO2Cl2's Cl bonded to Mo; its sort is unchecked against measurements", "r²SCAN": -2.88, "HSE06": -2.89, "PBEsol": -2.94}, {"member": "bare zinc-blende ZnS(110)", "note": "2p3/2 of Cl in MoO2Cl2, bonded to Mo; counted from free MoO2Cl2's Cl bonded to Mo; its own record has a doubt; its sort is unchecked against measurements. Its energy was slow to settle, probably as electrons drifted into a level that the hole pulls down, so every functional's value may include some or all of that transfer.", "r²SCAN": -2.23, "HSE06": -2.15, "PBEsol": -2.3}], "agreement": {"margin": 0.1, "all methods": {"on_each_member's_sign": {"agree": 4, "disagree": 0}, "on_each_pair's_order": {"agree": 5, "disagree": 0, "too_close_to_tell": 1}}, "HSE06 against r²SCAN": {"on_each_member's_sign": {"agree": 4, "disagree": 0}, "on_each_pair's_order": {"agree": 5, "disagree": 0, "too_close_to_tell": 1}, "mean_difference": 0.0275, "mean_absolute_difference_as_percent_of_the_mean_size": 1.1, "mean_absolute_difference_in_changes_between_members_as_percent_of_their_mean_size": 9.2}, "PBEsol against r²SCAN": {"on_each_member's_sign": {"agree": 4, "disagree": 0}, "on_each_pair's_order": {"agree": 5, "disagree": 0, "too_close_to_tell": 1}, "mean_difference": -0.0475, "mean_absolute_difference_as_percent_of_the_mean_size": 1.6, "mean_absolute_difference_in_changes_between_members_as_percent_of_their_mean_size": 5.0}}}, {"quantity": "shift from the substrate's own line, of a surface atom that the species has changed, in eV", "methods_and_checks": ["Plane-wave PAW DFT in VASP 6.6.1, as the difference of total energies with and without a core hole, corrected on a surface for the hole's periodic images. Each functional takes the same structure, which r²SCAN+rVV10 in our DFT code relaxed, mostly from a learned potential's proposal. Each element's binding energies are tied to one measured line, so the functionals' agreement on their size shows little, and it's their changes between members that test them. The runs have a frozen core, and on our test molecules r²SCAN's 2p shifts of Al, Si, P and S were on average 6 to 7% larger than all-electron PySCF's, by up to 0.6 eV, and some metals' were off by as large a share or more. A small shift whose initial- and final-state parts nearly cancel can be off by a larger one. A member with unlike atoms of an element gives the sort that its note names. Unless the quantity names an element, that atom can be of another element from one member to the next, as the one that binds comes first. Outside metals each face has its own zero, its vacuum level, so a change of binding energy between faces includes that of their potentials, and spectra wouldn't show it as it stands. Members can differ in their site and coverage, and their own records have the known errors."], "members": [{"member": "bare GaAs(110)", "note": "2p3/2 of surface Ga bonded to 3 As, and to O of the species; its sort is unchecked against measurements", "r²SCAN": 0.11, "HSE06": 0.12, "PBEsol": 0.09}, {"member": "bare InP(110)", "note": "3d5/2 of surface In bonded to 3 P, and to O of the species; its sort is unchecked against measurements", "r²SCAN": 0.06, "HSE06": 0.07, "PBEsol": 0.05}, {"member": "bare In₀.₅Ga₀.₅As(110)", "note": "3d5/2 of surface As bonded to 2 Ga and In, and to Mo of the species; its sort is unchecked against measurements", "r²SCAN": 0.4, "HSE06": 0.47, "PBEsol": 0.36}, {"member": "bare zinc-blende ZnS(110)", "note": "2p3/2 of surface Zn bonded to 3 S, and to O of the species; its sort is unchecked against measurements", "r²SCAN": -0.14, "HSE06": -0.13, "PBEsol": -0.13}], "agreement": {"margin": 0.1, "all methods": {"on_each_member's_sign": {"agree": 2, "disagree": 0, "too_close_to_tell": 2}, "on_each_pair's_order": {"agree": 5, "disagree": 0, "too_close_to_tell": 1}}, "HSE06 against r²SCAN": {"on_each_member's_sign": {"agree": 3, "disagree": 0, "too_close_to_tell": 1}, "on_each_pair's_order": {"agree": 5, "disagree": 0, "too_close_to_tell": 1}, "mean_difference": 0.025, "mean_absolute_difference_as_percent_of_the_mean_size": 14.1, "mean_absolute_difference_in_changes_between_members_as_percent_of_their_mean_size": 10.8}, "PBEsol against r²SCAN": {"on_each_member's_sign": {"agree": 2, "disagree": 0, "too_close_to_tell": 2}, "on_each_pair's_order": {"agree": 5, "disagree": 0, "too_close_to_tell": 1}, "mean_difference": -0.015, "mean_absolute_difference_as_percent_of_the_mean_size": 11.3, "mean_absolute_difference_in_changes_between_members_as_percent_of_their_mean_size": 9.6}}}]}